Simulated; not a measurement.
{"formula": "Mg2Zn3SeS4", "space_group": "I-4m2", "property": "electronic permittivity and Born charges", "method": {"name": "HSE06 perturbation theory, with the ions held, on the structure from r²SCAN", "program": "dft", "known_error": "In our tests of HSE06 on 19 crystals without moments, the electronic permittivity was typically 2% from the measured one, and at worst 35% too low."}, "notes": ["Those differ slightly, which adds to the error of any difference between the runs, and can by itself fail a check.", "The indices and the reflectance, at normal incidence, hold well below the gap and above the vibrations, and the polarisability is by Clausius and Mossotti's relation. A single permittivity is a mean over directions, and the single index and the reflectance follow from the mean electronic permittivity. The principal indices are listed lowest first, and the birefringence is their spread.", "Tensors have x along a and y in the plane of a and b, and a Born tensor is that of the atom at its site's listed position, with a row for each direction of the field. An element's sites are numbered in the structure's order.", "The structure's stability wasn't tested in HSE06.", "The remaining notes are on the crystal's structure and ground state.", "The gap in r²SCAN is typically 20 to 30% too narrow, by our tests."], "caution": "Some of these results are doubtful; see the notes after them.", "structure": {"cell": {"a": 3.917, "c": 27.898}, "sites": [["Mg", "4e", 0, 0, 0.1925], ["Zn", "2a", 0, 0, 0], ["Zn", "4e", 0, 0, 0.4066], ["Se", "2c", 0, 0.5, 0.25], ["S", "4f", 0, 0.5, 0.0467], ["S", "4f", 0, 0.5, 0.6403]], "relaxed_in": "r²SCAN", "starting_structure": "a calculated one, made by putting other elements into a structure from the Materials Project or the Crystallography Open Database and relaxing it with the learned potential PET-OMat"}, "values": {"electronic_permittivity": 4.65, "refractive_index": 2.16, "principal_refractive_indices": [2.14, 2.164, 2.164], "birefringence": 0.024, "reflectance_below_the_gap": 0.134, "electronic_polarisability_Å3_per_formula_unit": 28.0, "electronic_permittivity_tensor": [[4.68, 0, 0], [0, 4.68, 0], [0, 0, 4.58]], "born_charges_e": [{"site": "Mg", "mean": 1.95, "tensor": [[1.81, 0, 0], [0, 1.81, 0], [0, 0, 2.22]]}, {"site": "Zn1", "mean": 1.98, "tensor": [[2.08, 0, 0], [0, 2.08, 0], [0, 0, 1.76]]}, {"site": "Zn2", "mean": 2.0, "tensor": [[2.11, 0, 0], [0, 2.1, 0], [0, 0, 1.8]]}, {"site": "Se", "mean": -1.9, "tensor": [[-1.76, 0, 0], [0, -1.76, 0], [0, 0, -2.17]]}, {"site": "S1", "mean": -1.97, "tensor": [[-2.07, 0, 0], [0, -2.07, 0], [0, 0, -1.77]]}, {"site": "S2", "mean": -2.02, "tensor": [[-1.79, 0, 0], [0, -2.23, 0], [0, 0, -2.05]]}]}, "ground_state": {"method": "r²SCAN", "program": "dft", "energy_above_hull_meV_per_atom": 41, "magnetic_order": "none"}, "notes_on_the_results": {"notes": ["The field's k-mesh was a little too coarse. So HSE06's response is corrected by two thirds of the change that r²SCAN shows from that mesh to a converged one, since HSE06's electronic permittivity changed by about that share in our tests. Uncorrected, the mean electronic permittivity is 4.57."]}, "run_times": {"this_property": ["HSE06 single point (10 atoms, 25 k-points): 9 s on 16 vCPUs (AMD EPYC).", "HSE06 DFPT permittivity and Born charges with their ground state (10 atoms, 25 k-points): 5.5 min on 16 vCPUs (AMD EPYC).", "r²SCAN DFPT permittivity and Born charges with their ground state (10 atoms, 25 k-points): 61 s on 4 vCPUs (AMD EPYC).", "r²SCAN DFPT permittivity and Born charges with their ground state (10 atoms, 81 k-points, further k-points of its own for the field's response): 20 s on 16 vCPUs (AMD EPYC).", "Together these used 1.7 vCPU-hours."]}}